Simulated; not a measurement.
{"formula": "Fe2O(SO4)2", "space_group": "C2/m", "property": "effective masses", "method": {"name": "r²SCAN+U without spin–orbit coupling or phonons, as the bare bands' conductivity masses, averaged over each edge's carriers at 300 K", "program": "The DFT code and BoltzTraP2 26.3.1"}, "notes": ["A carrier's mass is the harmonic mean over directions.", "The distance to the next band is the least at one k-point, among the states within 0.1 eV of the edge.", "The masses are averaged over magnetic domains.", "The moments are held in their order, which a real crystal may have lost at 300 K. Another order, even of nearly the same energy, can halve or double a heavy mass.", "Values are capped at 50 mₑ. A heavier mass is only rough, and the interpolation's noise can make it far too light.", "These masses can depend strongly on the U, and with the same U two codes differed by a quarter in one of our tests. Real carriers in such a crystal may hop as small polarons, which are left out.", "The remaining notes are on the crystal's structure and ground state.", "In our tests on oxides, the gap in r²SCAN with a U missed measured ones by 0.5 eV on average, and was about as often too wide as too narrow.", "r²SCAN+U can choose the wrong magnetic order, or give one to a crystal that really has none."], "caution": "Some of these results are doubtful; see the notes after them.", "values": {"electron_mass_mₑ": 39, "electron_masses_by_direction_mₑ": {"at 15° from a": 20, "along b": 46, "at 15° from the normal to the ab plane": "over 50"}, "electron_density_of_states_mass_mₑ": 21, "effective_density_of_conduction_states_at_300_K_per_cm3": 2.3e+21, "distance_to_the_next_conduction_band_of_its_spin_eV": 0.0, "hole_mass_mₑ": 9.7, "hole_masses_by_direction_mₑ": {"at 16° from c": 7.3, "along b": 8.0, "at 16° from the normal to the bc plane": 21}, "hole_density_of_states_mass_mₑ": 11, "effective_density_of_valence_states_at_300_K_per_cm3": 9.7e+20, "distance_to_the_next_valence_band_of_its_spin_eV": 0.01}, "structure": {"cell": {"a": 12.898, "b": 6.359, "c": 10.021, "beta": 130.91}, "sites": [["Fe", "4i", 0.0517, 0, 0.4056], ["Fe", "4i", 0.3009, 0, 0.8549], ["S", "4i", 0.1644, 0, 0.0314], ["S", "4i", 0.3922, 0, 0.6266], ["O", "4i", 0.0328, 0, 0.85], ["O", "4i", 0.1239, 0, 0.6474], ["O", "4i", 0.2423, 0, 0.4843], ["O", "4i", 0.2805, 0, 0.0326], ["O", "4i", 0.427, 0, 0.8022], ["O", "8j", 0.0471, 0.3155, 0.3866], ["O", "8j", 0.1745, 0.1864, 0.1262]], "relaxed_in": "r²SCAN+U (U = 2.5 eV on Fe)", "starting_structure": "a calculated one from the Materials Cloud three-dimensional crystals database, as copied in the data set Massive Atomic Diversity"}, "ground_state": {"method": "r²SCAN+U", "program": "dft", "energy_above_hull_meV_per_atom": 5, "magnetic_order": "antiferromagnetic"}, "notes_on_the_results": {"notes": ["Electrons: 20.2 mₑ at 15° from a, 46.4 along b and 190 at 15° from the normal to the ab plane, with a harmonic mean of 39.4. Their density-of-states mass, with all bands and valleys, is 20.6 mₑ. At the edge's own wavevector, the next band of its spin lies 0.04 eV higher. Among the states within 0.1 eV of the edge, that vertical distance falls to zero.", "The magnetic cell is twice as large as the crystal's primitive cell. That folds the bands, so the next band can be the same one, brought from another wavevector."], "on_the_method": {"known_error": "We have no test on magnets or on bands as narrow as its electrons' and holes', whose masses depend strongly on the functional and the U, and whose real carriers often hop as small polarons."}}, "run_times": {"this_property": ["r²SCAN+U single point with band energies, 9 runs (52 atoms, 72 k-points, spin-polarised): from 1.7 min (bands at 2 k-points) to 7.1 min (bands at 47 k-points) on 16 vCPUs, summing to 44 min.", "BoltzTraP2, band interpolation and Boltzmann transport (52 atoms, 50 bands, 354 irreducible k-points): 14 s on 4 vCPUs (Intel Xeon).", "Together these used 12 vCPU-hours."]}}